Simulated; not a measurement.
{"formula": "SrLa3Ru", "space_group": "Pm-3m", "property": "optical response and colour of a metal", "method": {"name": "r²SCAN", "program": "dft", "known_error": "In our tests on 21 metals, its reflectance near 633 nm missed the measured one by 4 percentage points in the median, but by 19 to 28 in copper, TiN and AuAl₂, and in an earlier test by 38 in VN."}, "notes": ["The spectrum is that of independent particles, without local fields or spin–orbit coupling. The free electrons' damping isn't calculated, but taken as 0.1 eV. The transitions between bands are smeared by 0.1 eV, and their lifetimes, which would smooth peaks and dips, are left out.", "A reflectance is a flat surface's at normal incidence, and the colour is that of its mirror reflection in daylight. They and ε are means over polarisations. The film is free-standing and has that mean ε, and the sunlight is AM1.5G. The sphere is far smaller than the wavelength, and a value for a range is a mean over photon energy. The dip is the lowest clear local minimum from 390 to 750 nm, and its place is only rough.", "r²SCAN misplaces the f levels of La, so the transitions from or to them are unreliable.", "The lowest plasmon is taken as the first energy at which ε₁ rises through zero with an ε₂ under 2, or under 5 if that zero is sharp. The strongest peak of energy loss can lie far higher. Over 8 eV ε₁ often grazes zero, so the plasmon can be many eV wide, and another zero could have counted. Its energy hasn't been tested against measurement."], "caution": "The crystal's structure or ground state is in some doubt; see the notes after the results.", "structure": {"cell": {"a": 5.716}, "sites": [["Sr", "1a", 0, 0, 0], ["La", "3c", 0, 0.5, 0.5], ["Ru", "1b", 0.5, 0.5, 0.5]], "relaxed_in": "r²SCAN", "starting_structure": "a calculated one from the Open Quantum Materials Database"}, "values": {"unscreened_plasma_energy_of_free_electrons_eV": 2.91, "lowest_plasmon_eV": 9.52, "interband_onset_eV": null, "reflectance_percent": {"450 nm": 52, "550 nm": 52, "633 nm": 46, "650 nm": 46}, "permittivity_at_633_nm": {"ε1": 1.9, "ε2": 14}, "dip_in_reflectance": {"wavelength_nm": 650, "reflectance_percent": 46}, "interband_ε2": {"0.5 eV": 77, "0.75 eV": 41, "1 eV": 31, "1.25 eV": 27, "1.5 eV": 18, "2 eV": 15, "3 eV": 14, "5 eV": 3.4}, "colour_CIELAB": {"L*": 76, "a*": -3, "b*": -2, "C*": 3}, "sunlight_absorbed_by_an_opaque_piece_percent": 42, "daylight_through_a_10_nm_film_percent": 27, "absorption_of_a_small_sphere_in_water_um2_per_um3": {"400 to 700 nm": 17, "700 to 1350 nm": 7.1}, "mean_interband_ε2_from_800_to_2500_nm": 36}, "ground_state": {"method": "r²SCAN", "program": "dft", "energy_above_hull_meV_per_atom": 65, "magnetic_order": "none"}, "notes_on_the_results": {"notes": ["The mean ε₁ first rises through zero at 1.83 eV, but with an ε₂ of 13 that is too damped to count as a plasmon. The lowest zero that is sharp, or has little loss, is the plasmon at 9.52 eV.", "Up to 8 eV, the mean ε₂ of the transitions between bands has local peaks of 18 at 2.2 eV and 2.8 at 6.2 eV. It is already over 1 at 0.3 eV, the lowest energy that is looked at, so no onset is given. A clear window, in which it stays under 1 just above the plasmon, is looked for only where the plasmon lies under 5 eV.", "Between 0.5 and 5 eV, a small sphere of it in water absorbs with its most prominent peak at 1.77 eV, where its cross-section for each volume is 14 μm² per μm³ and ε is −1.4 + 13i. By 5 eV that cross-section has risen further, to 151. The sphere's plasmon needs ε₁ near −3.5 and a small ε₂.", "The remaining notes are on the crystal's structure and ground state.", "Another structure of this formula, one from Alexandria in space group Cmmm, lies 11 meV per atom below the crystal."]}, "run_times": {"this_property": ["r²SCAN single point with independent-particle optics (5 atoms, 500 k-points, 126 bands, k·p interpolation between the k-points): 44 s on 4 vCPUs (AMD EPYC)."]}}